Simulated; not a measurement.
{"formula": "InGa2N3", "space_group": "Cmc2_1", "property": "point defect", "of": {"defect": "In on Ga's site"}, "method": {"name": "HSE06 supercell at one k-point, with the atoms held where r²SCAN left them after a search in PBEsol, and corrected for its size", "program": "VASP 6.6.1, with our DFT code for the band gap and the permittivities, and pydefect 0.10.1 for the correction", "known_error": "This sort of defect wasn't checked systematically, but donors' levels deeper than 0.1 eV were 0.3 eV from measured ones on average, and anion vacancies' 0.5 eV."}, "notes": ["Charges from +2 to −2 were calculated, in a supercell of 72 atoms whose images lie 9.9 Å apart. There, at one mean-value k-point, away from Γ, VASP relaxed 17 defect structures with PBEsol, and then, with r²SCAN, the best at each charge that the defect held. A relaxation stops, often at its first step in the second functional, once it is predicted to gain under 4 meV more in the first or 8 meV in the second, and that gain is counted. One that runs out of steps may have up to 50 meV left. The size correction (after Kumagai and Oba) uses a static permittivity of 10.6 to 12.0 by axis.", "VASP then ran HSE06 on one of the defect's structures and on the perfect cell, with the atoms held. Those are the states that were stable in r²SCAN or might become so, and the hybrid hasn't tested any other charge. The valence-band top is the perfect cell's highest level, moved by r²SCAN's step from its k-point to the true top, and the gap of 2.2 eV is HSE06's by our DFT code.", "An electron that might trap itself beside it wasn't sought. Only the nearest neighbours are listed, so longer bonds may be left out.", "The remaining notes are on the crystal's structure and ground state.", "The gap in r²SCAN is typically 20 to 30% too narrow, by our tests."], "values": {"host_band_gap_eV": 2.16, "stable_charges": [0], "transition_levels": []}, "structure": {"cell": {"a": 9.919, "b": 5.72, "c": 5.335}, "sites": [["In", "4a", 0, 0.1751, 0], ["Ga", "8b", 0.1705, 0.3366, 0.4968], ["N", "4a", 0, 0.1926, 0.5935], ["N", "8b", 0.1804, 0.3467, 0.1304]], "relaxed_in": "r²SCAN", "starting_structure": "a calculated one from the Materials Project"}, "ground_state": {"method": "r²SCAN", "program": "our DFT code", "energy_above_hull_meV_per_atom": 12, "magnetic_order": "none"}, "notes_on_the_results": {"notes": ["The defect is neutral at every Fermi level, with no level found in the gap. No positive state was found to be stable in the gap. No negative state was found to be stable in the gap.", "Counting from the valence-band top, the study from r²SCAN's energies, in the same gap, has no level in the gap.", "At a charge of 0, it has 4 N at 2.12 Å, where Ga had 4 N at 1.95 Å."]}, "run_times": {"this_property": ["Our DFT code, r²SCAN single point (12 atoms, 72 k-points): 5 s on 4 vCPUs (Intel Xeon 6975P-C).", "Our DFT code, HSE06 single point (12 atoms, 90 k-points): 46 s on 16 vCPUs (AMD EPYC).", "Our DFT code, r²SCAN single point with band energies (12 atoms, 150 k-points, bands at 4 k-points): 10 s on 4 vCPUs (AMD EPYC 9R45).", "Our DFT code, r²SCAN DFPT Γ-point phonons, permittivity and Born charges with their ground state (12 atoms, 144 k-points, 576-point k-mesh for the density and further k-points of its own for the field's response): 6.2 min on 4 vCPUs (AMD EPYC).", "pydefect, finite-size charge corrections, 16 runs: 2 to 4 s each on 4 vCPUs (AMD EPYC), summing to 46 s.", "Its runs, timed or not, include those on the perfect crystal, and the semilocal search for the defect's structures."]}}